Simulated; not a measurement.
{"formula": "Ca4InGeN2", "space_group": "Amm2", "property": "plasma frequency and Fermi velocity", "method": {"name": "r²SCAN", "program": "The DFT code and BoltzTraP2 26.3.1", "known_error": "In our tests on 28 metals, its plasma frequencies missed the measured ones by 13% in the median and were mostly too high, most of all in the magnets Fe and FeSn, at 1.7 and 2.6 times the measured."}, "notes": ["BoltzTraP2 interpolated the bands from 600 irreducible k-points. The sums over the Fermi surface are at 300 K, without spin–orbit coupling. The plasma frequency is Drude's, unscreened. All electrons are taken to have one mean free path λ, which isn't calculated. Correlations that make electrons heavier are left out."], "structure": {"cell": {"a": 4.831, "b": 3.502, "c": 19.567}, "sites": [["Ca", "2a", 0, 0, 0], ["Ca", "2a", 0, 0, 0.1661], ["Ca", "2b", 0.5, 0, 0.3977], ["Ca", "2b", 0.5, 0, 0.5647], ["In", "2a", 0, 0, 0.8187], ["Ge", "2b", 0.5, 0, 0.7406], ["N", "2a", 0, 0, 0.5846], ["N", "2b", 0.5, 0, 0.9782]], "relaxed_in": "r²SCAN", "starting_structure": "a calculated one from the Open Quantum Materials Database"}, "values": {"plasma_frequency_eV": 3.0, "rms_fermi_velocity_1e5_m_per_s": 5.66, "resistivity_times_mean_free_path_1e-16_ohm_m2": 35.2, "lowest_plasma_frequency_eV": 0.36, "highest_plasma_frequency_eV": 4.71, "resistivity_times_mean_free_path_along_best_axis_1e-16_ohm_m2": 16.0, "resistivity_times_mean_free_path_along_worst_axis_1e-16_ohm_m2": 855}, "ground_state": {"method": "r²SCAN", "program": "dft", "energy_above_hull_meV_per_atom": 60, "magnetic_order": "none"}, "notes_on_the_results": {"notes": ["The plasma frequency is 4.71 eV along b, 2.15 along a and 0.36 along c, with a root mean square of 3.00. On their own k-mesh, these sums have 0.22 states per eV and atom at the Fermi level.", "The resistivity times λ is 16.0 × 10⁻¹⁶ Ω m² along b, 46.7 along a and 855 along c, with a harmonic mean of 35.2."]}, "run_times": {"this_property": ["r²SCAN single point with band energies (8 atoms, 336 k-points, bands at 96 k-points): 31 s on 4 vCPUs (AMD EPYC).", "r²SCAN single point with band energies, 4 runs (8 atoms, 336 k-points): from 13 s (bands at 239 k-points) to 18 s (bands at 600 k-points) on 16 vCPUs (AMD EPYC), summing to 61 s.", "BoltzTraP2, band interpolation and Boltzmann transport, 3 runs (8 atoms, 3 bands): from 3 s (96 irreducible k-points) to 4 s (600 irreducible k-points) on 4 vCPUs, summing to 10 s.", "Together these used 19 vCPU-minutes."]}}